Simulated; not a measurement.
{"formula": "C16H11NO2", "space_group": "P-1", "property": "orbital make-up of the electronic states", "method": {"name": "r²SCAN+rVV10, with Löwdin's projections of the states", "program": "our DFT code", "known_error": "In our tests on 61 crystals, our DFT code and VASP agreed within 0.05 eV on a centre and 1 point on a share nine times in ten, but another choice of orbitals often changes a share by 10 to 60% of itself, and typically moves a centre by 0.1 eV, or by 0.3 for an early metal's d and 0.7 for a metal's p."}, "notes": ["Our DFT code projects the states on free atoms' orbitals, made orthogonal by Löwdin's method, and our own script averages over energy, so counts and shares are approximate.", "A shell's centre is the mean energy of the middle 80% of its filled states, over all its element's atoms, and its marks are the means around their 10% and 90% points. Its count includes its share of the bonds, so a formally empty shell has one too.", "Energies are from the valence-band top, and states are counted down to −12 eV. A shell may have gaps between its marks, so its centre is a mean and needn't be a level. Weight in a distant band can pull a mark far out, and the centre too.", "The shares of the highest filled and the lowest empty state are means over any states that are degenerate with them. Those within 0.3 eV can differ, since a flatter band nearby can outweigh that state.", "The rest of the states lies in shells that aren't named, such as most elements' outer s, or in no orbital, as between the atoms.", "The remaining notes are on the crystal's structure and ground state.", "In a crystal of molecules, the gap in r²SCAN+rVV10 was typically 35 to 45% narrower than by G₀W₀ in our tests."], "caution": "Some of these results are doubtful; see the notes after them.", "structure": {"cell": {"a": 7.382, "b": 7.912, "c": 10.792, "alpha": 82.07, "beta": 91.42, "gamma": 67.43}, "sites": [["C", "2i", 0.0067, 0.1699, 0.1064], ["C", "2i", 0.0294, 0.983, 0.7075], ["C", "2i", 0.0586, 0.2589, 0.0009], ["C", "2i", 0.0834, 0.6499, 0.0986], ["C", "2i", 0.1066, 0.0698, 0.2271], ["C", "2i", 0.1445, 0.6059, 0.5558], ["C", "2i", 0.1859, 0.8273, 0.893], ["C", "2i", 0.216, 0.5053, 0.6752], ["C", "2i", 0.2269, 0.5335, 0.4503], ["C", "2i", 0.2743, 0.6463, 0.0952], ["C", "2i", 0.3028, 0.0316, 0.2729], ["C", "2i", 0.3287, 0.7365, 0.9923], ["C", "2i", 0.3674, 0.3309, 0.6894], ["C", "2i", 0.3764, 0.9183, 0.404], ["C", "2i", 0.3795, 0.3608, 0.4637], ["C", "2i", 0.4509, 0.258, 0.5836], ["H", "2i", -0.0145, 0.9443, 0.3866], ["H", "2i", 0.0471, 0.5764, 0.1801], ["H", "2i", 0.0219, 0.7394, 0.5457], ["H", "2i", 0.1532, 0.5631, 0.7572], ["H", "2i", 0.1713, 0.6133, 0.3575], ["H", "2i", 0.2049, 0.2594, -0.0013], ["H", "2i", 0.3262, 0.9389, 0.7531], ["H", "2i", 0.3821, 0.57, 0.1739], ["H", "2i", 0.422, 0.2516, 0.7823], ["H", "2i", 0.447, 0.3032, 0.3828], ["H", "2i", 0.476, 0.7341, 0.9874], ["O", "2i", 0.2901, 0.9791, 0.4937], ["O", "2i", 0.4171, 0.0878, 0.2148], ["N", "2i", 0.2004, 0.9223, 0.7782]], "relaxed_in": "r²SCAN+rVV10", "starting_structure": "a measured one from the Crystallography Open Database"}, "values": {"filled_shells": {"C 2p": {"electrons_per_atom": 2.7, "centre_eV": -4.95, "lower_mark_eV": -9.6, "upper_mark_eV": -1.1}, "H 1s": {"electrons_per_atom": 0.7, "centre_eV": -6.15, "lower_mark_eV": -10.2, "upper_mark_eV": -3.3}, "O 2p": {"electrons_per_atom": 4.6, "centre_eV": -3.88, "lower_mark_eV": -7.1, "upper_mark_eV": -0.5}, "N 2p": {"electrons_per_atom": 3.5, "centre_eV": -6.21, "lower_mark_eV": -10.7, "upper_mark_eV": -1.5}}, "shares_within_0.3_eV_of_the_valence_band_top_percent": {"C 2p": 71, "O 2p": 20, "N 2p": 7, "the rest": 2}, "shares_within_0.3_eV_of_the_conduction_band_bottom_percent": {"C 2p": 71, "O 2p": 24, "N 2p": 1, "the rest": 3}, "shares_of_the_highest_filled_state_percent": {"C 2p": 70, "O 2p": 18, "N 2p": 11, "the rest": 1}, "shares_of_the_lowest_empty_state_percent": {"C 2p": 72, "O 2p": 23, "N 2p": 1, "the rest": 3}}, "ground_state": {"method": "r²SCAN+rVV10", "program": "our DFT code", "energy_above_hull_meV_per_atom": 211, "magnetic_order": "none"}, "notes_on_the_results": {"notes": ["What a shell has below the lowest energy that is counted, as in the 2s bands of N, O and F, is left out, so its count can be short. That limit may run through a band here, so the marks and centres of H 1s and N 2p may depend on it.", "The remaining notes are on the crystal's structure and ground state.", "Its volume ends 7% smaller and its cell's b ends 7% shorter than in the measured structure from which it began. The calculation leaves out thermal and zero-point expansion."]}, "run_times": {"this_property": ["Our DFT code, r²SCAN+rVV10 single point with density of states (60 atoms, 48 k-points, 384-point k-mesh for the density of states): 80 s on 16 vCPUs (AMD EPYC)."]}}